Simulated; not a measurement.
{"series": "Monolayers with S on the site of an atom", "what_changes": "the host", "about": "These values are gathered from the members' own records, and the series may have further members that aren't given here. A pair of members is compared in the methods that have both. The methods disagree on it if two put it in opposite orders, each by more than any stated margin, and it's otherwise too close to tell if one is within that margin. Signs are counted likewise. A percentage is null where the mean size is within the margin. Agreement between methods doesn't show that they're right.", "quantities": [{"quantity": "the neutral defect's formation energy, with every element from its own phase, in eV", "methods_and_checks": ["Plane-wave DFT, of single defects or pairs in free-standing monolayers, in cells of 72 to 252 sites at Γ, with no spin–orbit coupling. Each charge's lowest shape and spin was searched for, and charged cells are corrected to a lone defect. HSE06, r²SCAN+rVV10 and rev-vdW-DF2 are relaxed on their own lattices. The screened hybrid, whose exact exchange follows the sheet's screening, is a single point on HSE06's structure. X_Y is X on a site of Y, v a vacancy, ad an adatom and i an interstitial. The levels missed their lab check, by about 15% of the gap against 12 that were measured on substrates, and ordered those no better than chance. HSE06's type of doping was right in 24 of 26 cases. No formation energy was checked against a measurement."], "members": [{"member": "S_P in phosphorene", "HSE06": 0.93, "r²SCAN+rVV10": 0.8, "rev-vdW-DF2": 0.7}, {"member": "S_As in arsenene", "HSE06": 0.75, "r²SCAN+rVV10": 0.67, "rev-vdW-DF2": 0.61}, {"member": "S_Sb in antimonene", "HSE06": 0.46, "r²SCAN+rVV10": 0.35, "rev-vdW-DF2": 0.33}], "agreement": {"margin": 0.1, "all methods": {"on_each_member's_sign": {"agree": 3, "disagree": 0}, "on_each_pair's_order": {"agree": 2, "disagree": 0, "too_close_to_tell": 1}}, "r²SCAN+rVV10 against HSE06": {"on_each_member's_sign": {"agree": 3, "disagree": 0}, "on_each_pair's_order": {"agree": 3, "disagree": 0}, "mean_difference": -0.107, "mean_absolute_difference_as_percent_of_the_mean_size": 15.0, "mean_absolute_difference_in_changes_between_members_as_percent_of_their_mean_size": 10.6}, "rev-vdW-DF2 against HSE06": {"on_each_member's_sign": {"agree": 3, "disagree": 0}, "on_each_pair's_order": {"agree": 2, "disagree": 0, "too_close_to_tell": 1}, "mean_difference": -0.167, "mean_absolute_difference_as_percent_of_the_mean_size": 23.4, "mean_absolute_difference_in_changes_between_members_as_percent_of_their_mean_size": 21.3}}}, {"quantity": "the (+1/0) level, in eV above the middle of each method's own gap", "methods_and_checks": ["Plane-wave DFT, of single defects or pairs in free-standing monolayers, in cells of 72 to 252 sites at Γ, with no spin–orbit coupling. Each charge's lowest shape and spin was searched for, and charged cells are corrected to a lone defect. HSE06, r²SCAN+rVV10 and rev-vdW-DF2 are relaxed on their own lattices. The screened hybrid, whose exact exchange follows the sheet's screening, is a single point on HSE06's structure. X_Y is X on a site of Y, v a vacancy, ad an adatom and i an interstitial. The levels missed their lab check, by about 15% of the gap against 12 that were measured on substrates, and ordered those no better than chance. HSE06's type of doping was right in 24 of 26 cases. No formation energy was checked against a measurement."], "members": [{"member": "S_P in phosphorene", "note": "HSE06's gap is 1.60 eV.", "HSE06": -0.48, "screened hybrid": -0.54, "r²SCAN+rVV10": -0.51, "rev-vdW-DF2": -0.41}, {"member": "S_As in arsenene", "note": "HSE06's gap is 2.27 eV.", "HSE06": -0.28, "screened hybrid": -0.35, "r²SCAN+rVV10": -0.33, "rev-vdW-DF2": -0.25}, {"member": "S_Sb in antimonene", "note": "HSE06's gap is 1.80 eV.", "HSE06": -0.33, "screened hybrid": -0.4, "r²SCAN+rVV10": -0.38, "rev-vdW-DF2": -0.29}], "agreement": {"margin": 0.1, "all methods": {"on_each_member's_sign": {"agree": 3, "disagree": 0}, "on_each_pair's_order": {"agree": 2, "disagree": 0, "too_close_to_tell": 1}}, "screened hybrid against HSE06": {"on_each_member's_sign": {"agree": 3, "disagree": 0}, "on_each_pair's_order": {"agree": 2, "disagree": 0, "too_close_to_tell": 1}, "mean_difference": -0.0667, "mean_absolute_difference_as_percent_of_the_mean_size": 18.3, "mean_absolute_difference_in_changes_between_members_as_percent_of_their_mean_size": 5.0}, "r²SCAN+rVV10 against HSE06": {"on_each_member's_sign": {"agree": 3, "disagree": 0}, "on_each_pair's_order": {"agree": 2, "disagree": 0, "too_close_to_tell": 1}, "mean_difference": -0.0433, "mean_absolute_difference_as_percent_of_the_mean_size": 11.9, "mean_absolute_difference_in_changes_between_members_as_percent_of_their_mean_size": 10.0}, "rev-vdW-DF2 against HSE06": {"on_each_member's_sign": {"agree": 3, "disagree": 0}, "on_each_pair's_order": {"agree": 2, "disagree": 0, "too_close_to_tell": 1}, "mean_difference": 0.0467, "mean_absolute_difference_as_percent_of_the_mean_size": 12.8, "mean_absolute_difference_in_changes_between_members_as_percent_of_their_mean_size": 20.0}}}, {"quantity": "the (0/-1) level, in eV above the middle of each method's own gap", "methods_and_checks": ["Plane-wave DFT, of single defects or pairs in free-standing monolayers, in cells of 72 to 252 sites at Γ, with no spin–orbit coupling. Each charge's lowest shape and spin was searched for, and charged cells are corrected to a lone defect. HSE06, r²SCAN+rVV10 and rev-vdW-DF2 are relaxed on their own lattices. The screened hybrid, whose exact exchange follows the sheet's screening, is a single point on HSE06's structure. X_Y is X on a site of Y, v a vacancy, ad an adatom and i an interstitial. The levels missed their lab check, by about 15% of the gap against 12 that were measured on substrates, and ordered those no better than chance. HSE06's type of doping was right in 24 of 26 cases. No formation energy was checked against a measurement."], "members": [{"member": "S_P in phosphorene", "note": "HSE06's gap is 1.60 eV.", "HSE06": 0.76, "screened hybrid": 0.73, "r²SCAN+rVV10": 0.62, "rev-vdW-DF2": 0.5}, {"member": "S_As in arsenene", "note": "HSE06's gap is 2.27 eV.", "HSE06": 0.73, "screened hybrid": 0.76, "r²SCAN+rVV10": 0.7, "rev-vdW-DF2": 0.58}, {"member": "S_Sb in antimonene", "note": "HSE06's gap is 1.80 eV.", "HSE06": 0.58, "screened hybrid": 0.62, "r²SCAN+rVV10": 0.56, "rev-vdW-DF2": 0.46}], "agreement": {"margin": 0.1, "all methods": {"on_each_member's_sign": {"agree": 3, "disagree": 0}, "on_each_pair's_order": {"agree": 1, "disagree": 0, "too_close_to_tell": 2}}, "screened hybrid against HSE06": {"on_each_member's_sign": {"agree": 3, "disagree": 0}, "on_each_pair's_order": {"agree": 2, "disagree": 0, "too_close_to_tell": 1}, "mean_difference": 0.0133, "mean_absolute_difference_as_percent_of_the_mean_size": 4.8, "mean_absolute_difference_in_changes_between_members_as_percent_of_their_mean_size": 38.9}, "r²SCAN+rVV10 against HSE06": {"on_each_member's_sign": {"agree": 3, "disagree": 0}, "on_each_pair's_order": {"agree": 1, "disagree": 0, "too_close_to_tell": 2}, "mean_difference": -0.0633, "mean_absolute_difference_as_percent_of_the_mean_size": 9.2, "mean_absolute_difference_in_changes_between_members_as_percent_of_their_mean_size": 66.7}, "rev-vdW-DF2 against HSE06": {"on_each_member's_sign": {"agree": 3, "disagree": 0}, "on_each_pair's_order": {"agree": 1, "disagree": 0, "too_close_to_tell": 2}, "mean_difference": -0.177, "mean_absolute_difference_as_percent_of_the_mean_size": 25.6, "mean_absolute_difference_in_changes_between_members_as_percent_of_their_mean_size": 77.8}}}]}